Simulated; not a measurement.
{"material": "amorphous SiO₂/largely crystalline HfO₂ with an oxide layer of 75% Tl and 25% Ti", "family": "dipole layers between amorphous silica and largely crystalline hafnia", "design": {"dopant": "Tl", "codopant": "Ti", "share": 25}, "added_cations_1e14_per_cm2": {"Ti": 1.81, "Tl": 5.44}, "method": "Learned potentials made this structure. NEP89 quenched the two films, and PET-MAD relaxed them, and then, with every mass set to 25 u, melted the middle of the stack at 5000 K, held it at 3200 K for 4.5 ps, cooled it to 1400 K in 9 ps and then to 100 K, and relaxed it. r²SCAN at 500 eV (PAW, Γ point, dipole correction) then relaxed it for up to 12 steps, towards 0.12 eV/Å. Atoms tagged 0 stayed where the potentials put them, and those tagged 2 moved as one body. The undoped stacks' and crystalline oxides' values were calculated beforehand in the DFT code, with the same PAW files. A threshold shift is the vacuum step of a blank, which is the same stack with a layer of HfO₂, less this stack's.", "check_against_measurements": "This method missed its check: for six elements, differences between mean shifts were 0.32 V off, where 0.25 was allowed and predicting no change gives 0.44. That supports a large change's direction, and not its size. The other quantities are unchecked. Measured with Ti alone, in other stacks: about +0.25 V for 1 nm of its oxide (Maeng et al., Applied Physics Letters 96, 082905, 2010). No measured shift was compared for Tl.", "limits": "There is no silicon channel, gate metal or fixed charge, and the layer was put at the interface by hand. The potentials have no explicit long-range electrostatics. PET-MAD's energies favour large dipoles more than r²SCAN's do, so it probably exaggerates differences between layers. The slab's free faces can set its gap. The melt's height is fixed by an assumed volume for each oxide, which the added thickness mostly repeats.", "note": "This is one small glass. Its step scatters from glass to glass by 0.6 to 1.2 V, depending on the layer, so only the mean of many is a prediction. A state's shares are as the DFT code divides it among the atoms, and another division would give other shares.", "zero_of_the_shifts": "The blank only adds HfO₂ to HfO₂, which should shift nothing, yet its vacuum step lies 0.26 ± 0.05 V from that of the stack with no layer, for an unknown cause. So the zero of these shifts is unsure by about that much, and those from the blank were mostly more negative than the measured ones.", "threshold_shift_of_all_cells_V": {"mean": -0.962, "standard_error": 0.072, "cells": 125, "mean_from_the_stack_with_no_layer": -0.69}, "r2SCAN": {"vacuum_step_hafnia_less_silica_eV": -1.11, "slab_gap_eV": 2.741, "highest_filled_state_shares": {"Si": 0.02, "O": 0.61, "Hf": 0.02, "Ti": 0.01, "Tl": 0.34}, "lowest_empty_state_shares": {"Si": 0.0, "O": 0.25, "Hf": 0.05, "Ti": 0.05, "Tl": 0.65}, "threshold_shift_V": -0.911, "largest_force_left_eV_per_angstrom": 0.155, "dopants": {"Ti": {"effective_coordination_number": 4.14, "oxygen_bond_angstrom": 1.856, "share_of_its_oxygens_on_Si": 0.11, "share_of_its_oxygens_on_Hf": 0.78}, "Tl": {"effective_coordination_number": 2.13, "oxygen_bond_angstrom": 2.456, "share_of_its_oxygens_on_Si": 0.27, "share_of_its_oxygens_on_Hf": 0.73}}, "Si_O_Si_bridges": 46, "oxygens_on_one_Si": 4, "O_O_bonds": 0}, "structure_from_the_learned_potentials": {"cell_angstrom": [10.5, 10.5, 29.0], "elements": "Si O O Si O O Si O O O O O O O O O O O Si Si O Si O O O O Si Si O O Si O O Si Si O Si O Si Si O O O O Si Si O O O O O O O Si Si O O O Si Si Si O O Si O O O Si O O O Si O Hf Hf O Hf O O O Hf O O Hf O O O O O O Hf Hf Hf O O O O Hf O Hf Hf O O Hf Hf O O Hf O Hf Hf O Hf O Hf O Hf O O O O O Hf O O Hf O O O Hf O O O O O O O O O O O Hf O Hf Ti Tl O O Tl O O Tl Tl O O Tl Tl Ti O", "tags": "110110010111001001101111011001000100010100000111100100100011011010001010111222122112212221121211222211121221122221121111221122121121211221221112111111111111111", "positions_angstrom": [[5.44, 9.506, 10.861], [3.669, 6.799, 9.653], [6.627, 9.704, 5.347], [10.35, 1.007, 10.916], [8.572, 5.607, 12.158], [6.718, 4.893, 7.541], [4.509, 2.993, 8.254], [5.89, 2.885, 9.068], [7.6, 8.615, 7.639], [8.232, 9.39, 12.757], [5.321, 5.82, 11.599], [8.731, 0.812, 10.818], [5.556, 5.339, 5.204], [1.045, 4.351, 5.865], [4.251, 10.036, 9.888], [8.348, 3.036, 8.204], [1.243, 9.675, 5.478], [7.335, 4.386, 10.292], [1.497, 6.308, 11.044], [0.204, 8.68, 6.254], [4.701, 8.383, 11.743], [7.812, 0.27, 12.105], [6.212, 0.204, 11.666], [0.906, 7.581, 10.175], [4.457, 6.346, 7.323], [8.095, 1.524, 13.19], [4.231, 6.88, 11.235], [7.862, 9.688, 6.424], [9.864, 2.401, 6.167], [9.769, 4.814, 9.785], [4.021, 10.445, 8.364], [7.293, 3.114, 5.756], [2.915, 6.08, 5.231], [0.562, 3.832, 9.635], [3.371, 5.82, 8.386], [4.822, 3.277, 6.675], [7.117, 3.914, 8.785], [0.685, 10.314, 10.171], [1.555, 5.878, 6.12], [8.49, 5.485, 10.537], [3.652, 4.265, 8.804], [3.831, 10.454, 5.243], [1.917, 5.953, 7.701], [3.85, 1.557, 8.453], [6.113, 4.17, 6.202], [9.655, 1.944, 13.474], [8.021, 6.688, 9.584], [0.508, 5.871, 12.218], [6.521, 8.778, 9.945], [1.891, 1.73, 6.096], [5.171, 9.845, 7.382], [1.68, 4.898, 10.201], [8.015, 0.734, 6.913], [0.844, 2.901, 6.601], [9.878, 5.153, 13.075], [9.223, 9.119, 5.746], [2.683, 10.059, 7.528], [0.941, 3.118, 8.214], [0.21, 8.894, 9.484], [7.811, 8.244, 9.198], [2.395, 0.167, 6.041], [2.77, 6.71, 11.95], [7.752, 5.704, 18.129], [8.362, 2.306, 6.733], [10.117, 1.584, 14.981], [4.749, 7.971, 5.325], [0.517, 7.113, 5.863], [4.431, 6.442, 5.709], [9.14, 8.897, 9.8], [0.293, 8.938, 7.862], [0.126, 1.006, 12.539], [5.069, 9.499, 5.783], [2.178, 0.447, 19.96], [3.657, 3.892, 18.576], [6.306, 2.126, 19.652], [3.506, 9.14, 21.977], [4.624, 7.392, 22.265], [5.989, 0.389, 23.738], [4.863, 5.575, 18.125], [3.505, 5.645, 21.977], [4.621, 0.39, 22.263], [2.19, 7.352, 19.708], [10.134, 0.527, 20.17], [7.287, 9.134, 23.366], [3.506, 2.142, 21.975], [10.015, 5.794, 14.528], [8.757, 5.638, 21.977], [6.033, 2.134, 21.779], [8.431, 0.384, 23.788], [4.877, 0.346, 19.785], [1.222, 9.183, 19.68], [2.038, 9.139, 23.37], [1.084, 5.601, 19.719], [3.182, 3.892, 23.789], [7.322, 3.925, 19.886], [7.817, 2.084, 18.181], [8.431, 3.883, 23.787], [4.621, 3.893, 22.263], [8.436, 7.386, 23.794], [7.284, 2.134, 23.364], [3.522, 7.294, 18.133], [7.424, 7.446, 19.859], [4.856, 3.909, 20.184], [2.036, 2.141, 23.365], [8.995, 7.505, 18.412], [0.74, 3.891, 23.739], [8.758, 9.134, 21.977], [6.198, 9.025, 19.55], [10.277, 9.274, 18.308], [9.875, 7.386, 22.269], [9.871, 3.886, 22.264], [0.787, 9.129, 21.786], [7.286, 5.635, 23.366], [2.348, 5.423, 18.049], [8.883, 0.36, 18.625], [3.188, 7.393, 23.796], [1.122, 2.118, 19.694], [10.181, 7.326, 20.098], [9.591, 7.313, 16.495], [5.237, 8.383, 17.848], [6.034, 9.132, 21.782], [5.994, 7.386, 23.74], [6.238, 5.737, 19.635], [10.119, 3.853, 20.079], [5.99, 3.889, 23.738], [2.036, 5.641, 23.369], [1.224, 4.073, 15.92], [0.783, 2.134, 21.781], [2.187, 3.853, 20.027], [0.696, 6.048, 16.304], [6.034, 5.636, 21.781], [5.11, 2.491, 18.081], [0.784, 5.635, 21.784], [7.384, 0.317, 19.951], [4.362, 0.332, 16.681], [3.182, 0.392, 23.788], [8.756, 2.133, 21.973], [4.856, 7.378, 20.125], [0.744, 7.385, 23.744], [0.74, 0.391, 23.739], [10.308, 5.566, 18.144], [8.791, 3.962, 18.501], [2.298, 7.271, 16.356], [9.872, 0.385, 22.264], [0.003, 2.845, 16.261], [10.112, 8.77, 13.85], [9.034, 3.824, 16.422], [2.57, 2.137, 18.117], [5.921, 2.14, 15.822], [10.367, 2.059, 17.994], [9.877, 3.527, 13.167], [6.28, 9.185, 15.871], [7.595, 5.894, 15.505], [0.342, 2.493, 10.514], [7.759, 9.226, 18.007], [2.806, 9.328, 15.093], [5.356, 3.616, 12.025], [3.623, 0.521, 18.295], [2.734, 9.315, 18.193]]}, "structure_after_r2SCAN": {"cell_angstrom": [10.5, 10.5, 29.0], "elements": "Si O O Si O O Si O O O O O O O O O O O Si Si O Si O O O O Si Si O O Si O O Si Si O Si O Si Si O O O O Si Si O O O O O O O Si Si O O O Si Si Si O O Si O O O Si O O O Si O Hf Hf O Hf O O O Hf O O Hf O O O O O O Hf Hf Hf O O O O Hf O Hf Hf O O Hf Hf O O Hf O Hf Hf O Hf O Hf O Hf O O O O O Hf O O Hf O O O Hf O O O O O O O O O O O Hf O Hf Ti Tl O O Tl O O Tl Tl O O Tl Tl Ti O", "tags": "110110010111001001101111011001000100010100000111100100100011011010001010111222122112212221121211222211121221122221121111221122121121211221221112111111111111111", "positions_angstrom": [[5.325, 9.494, 10.843], [3.679, 6.769, 9.659], [6.627, 9.704, 5.347], [10.106, 1.058, 10.916], [8.489, 5.972, 11.942], [6.718, 4.893, 7.541], [4.509, 2.993, 8.254], [5.89, 2.885, 9.062], [7.6, 8.615, 7.639], [7.881, 9.649, 12.886], [5.233, 5.719, 11.643], [8.513, 0.754, 10.739], [5.556, 5.339, 5.204], [1.045, 4.351, 5.865], [4.111, 9.935, 9.861], [8.348, 3.036, 8.204], [1.243, 9.675, 5.478], [7.367, 4.362, 10.292], [1.394, 6.308, 11.133], [0.204, 8.68, 6.254], [4.698, 8.312, 11.725], [7.519, 0.432, 12.041], [5.937, 0.312, 11.576], [0.897, 7.603, 10.221], [4.457, 6.346, 7.323], [7.705, 1.853, 12.898], [4.187, 6.815, 11.248], [7.862, 9.688, 6.424], [9.864, 2.401, 6.167], [9.725, 4.972, 9.632], [4.021, 10.445, 8.364], [7.293, 3.114, 5.756], [2.915, 6.08, 5.231], [0.449, 3.871, 9.601], [3.371, 5.82, 8.386], [4.822, 3.277, 6.675], [7.117, 3.914, 8.785], [0.505, 10.359, 10.227], [1.555, 5.878, 6.12], [8.411, 5.584, 10.392], [3.652, 4.265, 8.804], [3.831, 10.454, 5.243], [1.917, 5.953, 7.701], [3.85, 1.557, 8.453], [6.113, 4.17, 6.202], [9.224, 2.247, 13.36], [7.771, 6.675, 9.418], [0.45, 5.941, 12.384], [6.499, 8.899, 9.944], [1.891, 1.73, 6.096], [5.171, 9.845, 7.382], [1.564, 4.876, 10.293], [8.015, 0.734, 6.913], [0.844, 2.901, 6.601], [9.581, 5.454, 13.038], [9.223, 9.119, 5.746], [2.683, 10.059, 7.528], [0.941, 3.118, 8.214], [0.164, 8.895, 9.508], [7.732, 8.262, 9.19], [2.395, 0.167, 6.041], [2.727, 6.671, 11.957], [6.272, 6.007, 18.095], [8.362, 2.306, 6.733], [9.386, 1.909, 14.933], [4.749, 7.971, 5.325], [0.517, 7.113, 5.863], [4.431, 6.442, 5.709], [9.104, 8.761, 9.831], [0.293, 8.938, 7.862], [-0.227, 1.263, 12.555], [5.069, 9.499, 5.783], [0.653, 0.76, 20.036], [2.152, 4.22, 18.609], [4.808, 2.471, 19.658], [1.961, 9.458, 22.007], [3.078, 7.709, 22.296], [4.443, 0.706, 23.768], [3.379, 5.906, 18.186], [1.959, 5.963, 22.008], [3.076, 0.708, 22.294], [0.663, 7.687, 19.818], [8.61, 0.81, 20.199], [5.742, 9.452, 23.397], [1.961, 2.46, 22.006], [9.365, 6.143, 14.462], [7.211, 5.955, 22.008], [4.487, 2.452, 21.81], [6.886, 0.702, 23.819], [3.363, 0.689, 19.821], [-0.326, 9.5, 19.732], [0.493, 9.456, 23.401], [-0.433, 5.929, 19.783], [1.637, 4.21, 23.82], [5.842, 4.249, 19.875], [6.338, 2.407, 18.184], [6.886, 4.201, 23.818], [3.076, 4.211, 22.294], [6.891, 7.704, 23.825], [5.738, 2.452, 23.394], [2.065, 7.644, 18.28], [5.927, 7.754, 19.844], [3.348, 4.202, 20.211], [0.49, 2.458, 23.396], [7.51, 7.777, 18.385], [-0.806, 4.209, 23.77], [7.213, 9.452, 22.007], [4.72, 9.352, 19.589], [8.778, 9.57, 18.299], [8.33, 7.704, 22.299], [8.326, 4.204, 22.295], [-0.758, 9.447, 21.817], [5.741, 5.953, 23.397], [0.878, 5.821, 18.153], [7.388, 0.672, 18.638], [1.642, 7.711, 23.827], [-0.39, 2.434, 19.748], [8.638, 7.642, 20.112], [8.227, 7.519, 16.461], [3.743, 8.769, 17.896], [4.489, 9.45, 21.813], [4.449, 7.704, 23.77], [4.771, 6.039, 19.649], [8.588, 4.148, 20.088], [4.444, 4.207, 23.768], [0.49, 5.959, 23.4], [0.031, 4.331, 16.221], [-0.763, 2.452, 21.812], [0.672, 4.178, 20.055], [-0.528, 6.321, 16.418], [4.488, 5.954, 21.812], [3.646, 2.884, 18.074], [-0.761, 5.952, 21.814], [5.872, 0.635, 19.95], [2.783, 0.652, 16.741], [1.637, 0.71, 23.818], [7.21, 2.451, 22.004], [3.353, 7.715, 20.154], [-0.801, 7.703, 23.775], [-0.805, 0.708, 23.769], [8.841, 5.866, 18.185], [7.317, 4.283, 18.452], [0.99, 7.618, 16.434], [8.327, 0.703, 22.295], [-1.218, 3.1, 16.344], [8.997, 9.472, 14.843], [7.788, 4.08, 16.368], [1.083, 2.439, 18.204], [4.264, 2.359, 15.858], [8.903, 2.295, 18.03], [9.494, 3.827, 13.122], [4.865, 9.368, 15.928], [6.639, 6.117, 15.082], [0.046, 2.546, 10.435], [6.282, 9.524, 17.999], [1.666, 9.579, 15.062], [5.039, 3.467, 11.879], [2.073, 0.796, 18.386], [1.208, 9.618, 18.297]]}, "run_times": ["melt and quench of 2 cells with the learned potential PET-MAD, 64 runs (159 atoms): 1,997 to 5,311 s each on 4 vCPUs (AMD EPYC, Intel Xeon).", "r²SCAN relaxation, 125 runs (159 atoms): 112 to 1,273 s each on 16 vCPUs (AMD EPYC, Intel Xeon).", "HSE06 single point, 4 runs (159 atoms): 459 to 720 s each on 16 vCPUs (AMD EPYC)."]}